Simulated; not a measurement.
{"material": "amorphous Ti₇₃Al₂₇ oxide", "family": "amorphous high-κ oxides", "design": {"base": "Ti", "second": "Al", "second_percent": 27, "third": null, "third_percent": 0, "fourth": null, "fourth_percent": 0, "nitrogen": 0}, "nominal_atomic_percent": {"Al": 9.42, "O": 65.1, "Ti": 25.48}, "method": "One cell of this glass, which learned potentials quenched from the melt and DFT then relaxed. One cell's values scatter about the glass's. Springs kept the hot anions from pairing. So fast a quench leaves more disorder than a real glass has, and the composition may really crystallise or unmix. VASP then calculated the cells in r²SCAN+rVV10 at one k-point, without spin. A learned potential proposes how the ions follow a strain or a field, and directions in which it slides are pinned. That can leave one cell's modulus a fifth too high. The moduli are Voigt's averages, an upper bound. Neighbours are counted within 1.32 times the cation's usual distance to its three nearest anions, and their means are over the cations. The mean bond length averages each kind of bond's median. The formation energy is from the elements' crystals and molecules, with no correction. The electrons' responses are plain r²SCAN's. The spectrum is of independent electrons on a finer mesh, with the empty bands raised by HSE06's shift. Tauc's line is fitted where α is 30,000 to 200,000 per cm, and no gap is given where it ends well below the cells' lowest transitions. The index is at 633 nm, from ε∞ in a finite field, with that spectrum's dispersion.", "check_against_measurements": {"summary": "Against measurements on dense films and bulk glasses of oxides and oxynitrides, this method's mean error, and its root-mean-square error in a change, were: density 1% low and 5% (45 cases); Young's modulus 18% low and 21% (29 cases); index 1% high and 3% (34 cases); dielectric constant κ 3% low and 37% (76 cases); Tauc gap 13% low and 23% (31 cases, and 1 with no value). Over amorphous materials of all sorts, they were 1% high and 2% for 50 bond lengths, and 1% high and 13% for 53 coordination numbers. No formation energy or thermal conductivity was compared.", "properties": {"density": {"bar": "met", "least_change_taken_as_resolved": "12%"}, "Young's modulus": {"bar": "missed, with an error in a change of 21% (23% among films), against a bar of 11% and 64% for predicting no change", "least_change_taken_as_resolved": "26%"}, "refractive index": {"bar": "missed, with an error in a change of 4.1% among films, against a bar of 3.5% and 19% for predicting no change", "least_change_taken_as_resolved": "7%"}, "dielectric constant κ": {"bar": "missed, with an error in a change of 37% (45% among films), against a bar of 15% and 90% for predicting no change", "least_change_taken_as_resolved": "57%"}, "Tauc gap": {"bar": "missed, with an error in a change of 23%, against a bar of 9% and 39% for predicting no change", "least_change_taken_as_resolved": "26%"}, "mean bond length": {"bar": "missed, with an error in a change of 2.7% among films, against a bar of 2% and 22% for predicting no change", "least_change_taken_as_resolved": "4%"}, "mean coordination number": {"bar": "missed, with an error in a change of 13% (15% among films), against a bar of 10% and 69% for predicting no change", "least_change_taken_as_resolved": "17%"}}}, "atoms_in_the_cell": {"Al": 10, "O": 67, "Ti": 26}, "density_g_per_cm3": 3.809, "youngs_modulus_gpa": 143.186, "mean_coordination": 5.389, "mean_bond_length_angstrom": 1.91, "formation_energy_ev_per_atom": -3.266, "static_dielectric_constant": 30.031, "refractive_index": 2.266, "tauc_gap_ev": 3.98, "bulk_modulus_gpa": 117.116, "shear_modulus_gpa": 55.232, "electronic_dielectric_constant": 4.863, "hse06_gap_between_levels_at_gamma_ev": 4.034, "failures": [], "structure_from_the_learned_potential": {"cubic_cell_side_angstrom": 10.431, "positions_angstrom": {"Al": [[0.848, 2.599, 1.692], [8.605, 3.182, 3.653], [10.025, 0.488, 3.301], [0.685, 7.3, 0.83], [4.499, 4.477, 8.683], [7.069, 0.96, 9.184], [10.246, 9.419, 7.422], [6.311, 6.494, 7.743], [1.669, 4.838, 9.853], [7.804, 8.114, 6.104]], "O": [[5.439, 6.133, 1.134], [1.214, 8.97, 1.022], [5.069, 0.879, 0.346], [9.512, 7.347, 5.002], [5.733, 10.374, 8.487], [4.374, 8.402, 0.06], [7.852, 2.692, 5.208], [8.189, 10.204, 9.911], [1.859, 8.418, 4.183], [2.738, 0.563, 10.088], [7.412, 2.214, 10.425], [1.297, 5.953, 4.515], [1.082, 9.549, 6.172], [3.221, 4.28, 7.446], [3.6, 9.608, 2.36], [6.31, 4.467, 8.451], [4.866, 1.826, 3.177], [2.099, 6.963, 9.708], [3.991, 9.407, 5.019], [5.315, 2.742, 6.385], [1.318, 0.217, 3.447], [8.048, 6.692, 7.151], [3.5, 4.211, 5.062], [9.861, 1.362, 6.483], [6.848, 5.5, 3.526], [0.85, 3.721, 5.798], [1.69, 3.824, 2.804], [6.482, 10.355, 2.329], [7.468, 1.857, 7.669], [6.051, 8.098, 6.782], [8.625, 0.088, 4.308], [9.027, 5.483, 9.5], [6.866, 7.175, 9.387], [6.375, 0.165, 5.797], [9.281, 9.842, 2.078], [9.995, 2.2, 3.168], [0.956, 5.548, 0.905], [2.352, 6.8, 6.528], [5.16, 3.25, 0.959], [0.085, 7.598, 7.4], [1.75, 3.05, 10.361], [6.119, 5.28, 6.169], [9.827, 3.515, 1.118], [3.6, 8.978, 8.058], [7.362, 8.069, 4.361], [3.552, 0.592, 6.779], [8.6, 9.536, 6.815], [4.234, 2.616, 8.831], [9.893, 2.579, 9.08], [2.948, 6.954, 2.054], [7.691, 5.016, 0.909], [2.775, 1.85, 4.91], [9.612, 7.868, 10.386], [4.555, 6.962, 4.368], [4.56, 6.34, 8.356], [7.759, 7.647, 1.972], [9.33, 4.833, 3.604], [4.621, 4.382, 3.064], [0.262, 10.189, 8.934], [1.65, 2.092, 7.776], [0.428, 0.985, 0.845], [10.155, 6.941, 2.458], [0.838, 4.949, 8.207], [2.674, 1.878, 1.901], [7.231, 2.977, 2.551], [3.48, 4.842, 10.148], [8.892, 4.224, 7.116]], "Ti": [[0.824, 7.596, 5.508], [7.963, 6.789, 0.188], [6.144, 4.622, 1.918], [6.927, 3.553, 6.916], [5.12, 9.725, 6.657], [6.067, 1.675, 1.834], [3.417, 2.892, 3.445], [3.597, 2.443, 6.664], [1.022, 1.499, 9.345], [3.738, 2.387, 0.1], [2.132, 4.926, 6.06], [0.603, 5.294, 2.918], [8.488, 6.635, 3.46], [4.304, 9.947, 9.647], [8.653, 3.592, 10.307], [3.46, 8.13, 3.455], [10.36, 2.937, 7.177], [8.087, 0.927, 5.964], [9.587, 5.858, 7.86], [9.726, 9.784, 0.194], [2.139, 10.393, 1.691], [3.859, 6.668, 0.533], [5.206, 5.367, 4.585], [7.698, 9.327, 2.984], [2.46, 10.384, 5.182], [3.011, 7.326, 8.156]]}}, "structure_relaxed_by_dft": {"cubic_cell_side_angstrom": 10.408, "positions_angstrom": {"Al": [[0.846, 2.622, 1.662], [8.642, 3.166, 3.619], [10.022, 0.468, 3.221], [0.742, 7.274, 0.853], [4.513, 4.457, 8.694], [7.1, 0.936, 9.135], [10.186, 9.771, 7.261], [6.29, 6.582, 7.746], [1.664, 4.869, 9.799], [7.814, 8.072, 6.044]], "O": [[5.391, 6.143, 1.263], [1.247, 8.963, 0.948], [4.984, 0.887, 0.4], [9.409, 7.34, 5.008], [5.714, 10.382, 8.481], [4.296, 8.372, 0.037], [7.992, 2.673, 5.209], [8.218, 10.156, 9.821], [1.884, 8.343, 4.196], [2.718, 0.596, 10.023], [7.364, 2.169, 10.403], [1.206, 5.918, 4.629], [1.125, 9.546, 6.124], [3.247, 4.284, 7.452], [3.594, 9.561, 2.377], [6.326, 4.346, 8.524], [4.835, 1.787, 3.176], [2.084, 6.877, 9.674], [4.018, 9.352, 5.013], [5.339, 2.8, 6.303], [1.325, 0.159, 3.406], [8.022, 6.702, 7.168], [3.403, 4.165, 5.105], [9.867, 1.148, 6.591], [6.831, 5.476, 3.606], [0.775, 3.648, 5.765], [1.715, 3.855, 2.779], [6.494, 10.3, 2.239], [7.475, 1.852, 7.634], [6.043, 8.121, 6.761], [8.635, 0.085, 4.255], [9.042, 5.46, 9.474], [6.852, 7.177, 9.405], [6.325, 0.23, 5.719], [9.274, 9.793, 2.021], [10.028, 2.186, 3.138], [0.903, 5.506, 0.887], [2.375, 6.796, 6.544], [5.151, 3.27, 0.991], [0.064, 7.626, 7.335], [1.727, 3.077, 10.328], [6.087, 5.315, 6.279], [9.761, 3.479, 1.092], [3.598, 8.992, 8.014], [7.284, 8.068, 4.321], [3.575, 0.623, 6.718], [8.516, 9.523, 6.755], [4.224, 2.6, 8.815], [9.849, 2.578, 9.03], [2.84, 6.922, 2.036], [7.622, 4.992, 0.876], [2.752, 1.841, 4.87], [9.632, 7.82, 10.373], [4.503, 6.873, 4.4], [4.582, 6.325, 8.397], [7.773, 7.582, 1.968], [9.325, 4.826, 3.544], [4.632, 4.34, 3.146], [0.304, 10.188, 8.892], [1.615, 2.111, 7.727], [0.438, 0.988, 0.834], [10.206, 6.971, 2.504], [0.867, 4.943, 8.098], [2.653, 1.882, 1.885], [7.219, 2.966, 2.579], [3.487, 4.804, 10.157], [8.854, 4.242, 7.114]], "Ti": [[0.794, 7.593, 5.571], [7.998, 6.751, 0.186], [6.143, 4.593, 1.98], [6.95, 3.581, 6.97], [5.084, 9.728, 6.611], [6.036, 1.648, 1.848], [3.383, 2.902, 3.437], [3.62, 2.496, 6.597], [1.037, 1.515, 9.314], [3.719, 2.424, 0.109], [2.024, 4.899, 6.145], [0.619, 5.328, 2.925], [8.448, 6.617, 3.468], [4.286, 9.953, 9.625], [8.594, 3.565, 10.262], [3.449, 8.064, 3.449], [10.269, 2.861, 7.124], [8.01, 0.902, 5.901], [9.566, 5.889, 7.83], [9.756, 9.732, 0.144], [2.163, 10.368, 1.67], [3.863, 6.632, 0.558], [5.173, 5.31, 4.682], [7.704, 9.301, 2.951], [2.49, 10.356, 5.119], [3.033, 7.329, 8.158]]}}, "run_times": ["melt and quench on the learned potential PET-MAD-S 1.6 (with VASP's single points, to correct its pressure), 6 runs (98 to 103 atoms): 7,047 to 8,374 s each on 4 vCPUs (AMD EPYC).", "r²SCAN+rVV10 relaxation in VASP, 6 runs (98 to 103 atoms): 592 to 7,464 s each on 16 vCPUs (AMD EPYC, Intel Xeon).", "r²SCAN response to a field in VASP, 4 runs (98 to 103 atoms): 1,098 to 1,716 s each on 16 vCPUs (AMD EPYC).", "r²SCAN+rVV10 force constants in VASP, 4 runs (98 to 103 atoms): 522 to 2,544 s each on 16 vCPUs (AMD EPYC, Intel Xeon).", "r²SCAN+rVV10 elastic constants in VASP, 5 runs (98 to 103 atoms): 2,195 to 3,180 s each on 16 vCPUs (AMD EPYC).", "HSE06 levels in VASP, 4 runs (98 to 103 atoms): 186 to 280 s each on 16 vCPUs (AMD EPYC).", "r²SCAN optical spectrum in VASP, 4 runs (98 to 103 atoms): 515 to 836 s each on 16 vCPUs (AMD EPYC)."]}